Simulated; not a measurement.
{"formula": "Rb3Y3PaSe8", "space_group": "R-3m", "property": "refractive index and optical absorption", "method": {"name": "r²SCAN+rVV10 by independent particles, moved to HSE06's gap, without excitons, local fields, phonons or spin–orbit coupling", "program": "dft", "known_error": "We have no test on magnets, and in our tests on 54 other crystals with direct gaps over 1.2 eV, it missed the refractive index measured below the gap by 3% on average."}, "notes": ["Spin–orbit coupling, which is left out, splits a partly filled f shell, and may change the gap and this spectrum markedly.", "The onsets share the error of HSE06's gap. We have no test on such magnets, and in our tests on four magnetic dioxides of actinides HSE06 missed the measured gap by 0.3 eV on average.", "The remaining notes are on the crystal's structure and ground state.", "Few compounds of Pa have been made, so a missing competing phase is likelier than usual.", "A partly filled 5f shell has several states in r²SCAN, and a calculation can end in one that is up to 0.1 eV per atom above the lowest, with another gap and another ranking of the magnetic orders.", "r²SCAN puts the filled 5f levels of protactinium too high and the empty ones too low, so the real gap may be much wider than r²SCAN's.", "With spin–orbit coupling a gap in r²SCAN+rVV10 is usually too narrow, so it needn't be nearer the real one than the gap without.", "r²SCAN+rVV10 can choose the wrong magnetic order, or give one to a crystal that really has none."], "caution": "Some of these results are doubtful; see the notes after them.", "values": {"refractive_index_at_long_wavelengths": 2.15, "electronic_permittivity": 4.63, "refractive_index_at_589_nm": 2.26, "refractive_index_at_589_nm_by_polarisation": {"across c": 2.32, "along c": 2.15}, "birefringence_at_long_wavelengths": 0.127, "birefringence_at_589_nm": 0.167, "abbe_number": null, "onset_of_direct_absorption_at_1_per_μm_eV": 2.28, "onset_above_band_gap_eV": 0.22, "onset_of_direct_absorption_at_10_per_μm_eV": 4.36, "direct_absorption_at_589_nm_per_μm": 0.071, "efficiency_of_an_ideal_solar_cell_0.5_μm_thick_by_direct_absorption_percent": 9.6}, "structure": {"cell": {"a": 8.353, "c": 23.996}, "sites": [["Rb", "9d", 0.5, 0, 0.5], ["Y", "9e", 0.5, 0, 0], ["Pa", "3a", 0, 0, 0], ["Se", "6c", 0, 0, 0.268], ["Se", "18h", 0.1667, 0.8333, 0.0653]], "relaxed_in": "r²SCAN+rVV10", "starting_structure": "a calculated one from the Alexandria database"}, "ground_state": {"method": "r²SCAN+rVV10", "program": "dft", "energy_above_hull_meV_per_atom": 4, "magnetic_order": "antiferromagnetic", "kind_of_order_is_decided_in_this_method": false}, "notes_on_the_results": {"notes": ["Every transition is moved up by 1.33 eV, which makes the least direct gap 2.07 eV, as in HSE06. That is also its band gap, to within 0.02 eV.", "The transition across r²SCAN+rVV10's least direct gap is forbidden or nearly so: its Kane energy 2|p|²/m is under 0.01 eV. The first transition at that point whose mean Kane energy is 1 eV or more lies 2.24 eV higher.", "Some polarisation reaches 1 per μm at 2.25 eV, but from 3.52 to 4.10 eV none does, and only at 4.11 eV do they all. By axis, it is first reached at 2.26 eV across c and 4.10 eV along c. In between, the strongest absorption falls back to 0.22 per μm, at 2.75 eV.", "Up to 9 eV, the mean ε₂, smoothed by 0.1 eV, has peaks of 0.23 at 2.5 eV, 0.16 at 3.3 eV, 7.2 at 4.9 eV and 6.9 at 7.6 eV.", "Light of 589 nm lies above the direct gap, so the index there is the real part of a complex one, which we haven't tested and which can change fast with the wavelength. The mean index rises by 0.0483 from 656 to 486 nm, for an Abbe number of 26.2, which doesn't count, since the crystal absorbs at or near those wavelengths.", "Sunlight (AM1.5G) offers 13.2 mA/cm² above the band gap of 2.06 eV, of which a film 500 nm thick on a mirror, with no reflection at its front, absorbs 6.0. With only the radiative loss of a perfect absorber with that gap, a film's efficiency would be 9.6%. That is as uncertain as the absorption near the edge.", "The shift exceeds the gap that it corrects, so the strength of the absorption near the edge is uncertain. Where that absorption is strong, the index is uncertain too, even at long wavelengths. In a magnet one shift for all transitions is crude, and those within an ion's own shell, which colour many such crystals, are missing. With Pa, spin–orbit coupling could lower the edge by anything from almost nothing to about 1.2 eV, and no value from this spectrum is corrected for that. If p, d or f levels of Pa form a band edge, spin–orbit coupling mixes them, which can brighten a weak or forbidden transition, though not one that parity forbids, and can shrink the spread between polarisations. r²SCAN+rVV10 misplaces the f levels of Pa, so the transitions from or to them are unreliable.", "The order of its spins splits polarisations that the given structure makes alike, so the spread of the onsets is unsure, and the birefringence may owe something to that order.", "A weaker band lies below the main absorption, and the onset at 1 per μm may be either's.", "The remaining notes are on the crystal's structure and ground state.", "The ground state's moments on protactinium are the spins alone, without the orbital moments that spin–orbit coupling brings. The real moments on protactinium, and their order, may be quite different, or they may vanish.", "The magnetic order is undecided, since the lowest states are too close to rank with confidence. The spins lie 8.4 Å or more apart and hardly couple, so they would be paramagnetic at all but the lowest temperatures.", "The ground state's band edges weren't searched for again with spin–orbit coupling, so its gap with that may be too wide."]}, "run_times": {"this_property": ["HSE06 single point with band energies, 2 runs (30 atoms, 8 k-points, bands at 7 k-points, spin-polarised): 16 to 22 min each on 32 vCPUs (Intel Xeon).", "PBEsol+U single point, 2 runs (30 atoms, 4 k-points, spin-polarised): 78 s to 8.8 min each on 4 vCPUs (Intel Xeon).", "PBEsol+U search for the lowest filling of the orbitals (30 atoms, 4 k-points, spin-polarised, light settings): 4.2 min on 4 vCPUs (Intel Xeon).", "r²SCAN+rVV10 single point with independent-particle optics, 2 runs (30 atoms, 54 k-points, spin-polarised): 4.0 min (1 k-point for the optics, 103 empty bands) and 4.4 h (220 empty bands, k·p interpolation between the k-points) on 16 vCPUs.", "Together these used 92 vCPU-hours."]}}